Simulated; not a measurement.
{"formula": "C8H10K2N2Zn", "space_group": "C2/c", "property": "surface energy and band edges", "of": {"face": "(0 1 0)", "termination": "2 H, with half a plane of H at 0.23 Å and 2 C at 0.62 Å beneath it as cut"}, "method": {"name": "r²SCAN+rVV10 on a slab, with HSE06 for the band edges that are marked so", "program": "dft", "known_error": "In our tests on ten faces, ionisation energies were on average 0.4 eV off in HSE06 and 0.8 in r²SCAN, and up to 1.1 and 1.7 too low (MgO), and seven faces' affinities 0.3 and 0.4 eV off on average, and up to 0.9 and 1.2; the surface energy is untested."}, "notes": ["The cut isn't flat, but goes round some atoms.", "The cut breaks 8.3 K–C (3.00 to 3.22 Å) bonds per nm², for the two new faces together.", "The slab is bare and stoichiometric. A learned potential (PET-OMat) chose its cut and starting positions, from which r²SCAN+rVV10 relaxed it, with its middle held. A reconstruction may have been missed.", "The remaining notes are on the crystal's structure and ground state.", "The gap in r²SCAN+rVV10 is typically 20 to 30% too narrow, by our tests."], "caution": "The crystal's structure or ground state is in some doubt; see the notes after the results.", "values": {"surface_energy_J_per_m2": 0.17, "ionisation_energy_eV": 5.71, "electron_affinity_eV": 0.6, "ionisation_energy_hse06_eV": 6.26, "electron_affinity_hse06_eV": 0.18, "tensile_surface_stress_averaged_over_directions_N_per_m": 0.0, "outer_atoms_move_out_from_slab_middle_A": {"H": 0.05}}, "structure": {"cell": {"a": 14.693, "b": 12.473, "c": 7.048, "beta": 111.52}, "sites": [["K", "4c", 0.25, 0.25, 0], ["K", "4e", 0, 0.1121, 0.25], ["Zn", "4e", 0, 0.8196, 0.25], ["C", "8f", 0.0752, 0.2656, 0.6118], ["C", "8f", 0.0994, 0.0889, 0.96], ["C", "8f", 0.1259, 0.3039, 0.5241], ["C", "8f", 0.1607, 0.0329, 0.0853], ["N", "8f", 0.119, 0.4199, 0.0441], ["H", "8f", 0.059, 0.3873, 0.0616], ["H", "8f", 0.1028, 0.4174, 0.8907], ["H", "8f", 0.1189, 0.499, 0.0789], ["H", "8f", 0.1692, 0.3364, 0.4446], ["H", "8f", 0.2126, 0.0172, 0.6964]], "relaxed_in": "r²SCAN+rVV10", "starting_structure": "a measured one from the Crystallography Open Database", "slab": {"atoms": 138, "thickness_A": 18.7, "surface_cell": {"a": 7.05, "b": 13.77, "gamma": 96.9}}}, "ground_state": {"method": "r²SCAN+rVV10", "program": "dft", "energy_above_hull_meV_per_atom": 384, "magnetic_order": "none"}, "notes_on_the_results": {"notes": ["The remaining notes are on the crystal's structure and ground state.", "Its volume ends 7% smaller than in the measured structure from which it began."]}, "run_times": {"this_property": ["The learned potential PET-OMat, first guess at the structure, which DFT may not use (46 atoms): 11 s on 4 vCPUs (Intel Xeon).", "The learned potential PET-OMat, screening and relaxations of candidate slabs, 5 runs: from 4.5 min (at most 128 atoms, 1 face) to 17 min (at most 200 atoms, 6 faces) on 16 vCPUs (AMD EPYC), summing to 50 min.", "r²SCAN+rVV10 relaxation in a fixed cell, 6 runs (cell with vacuum): from 33 s (92 atoms, 6 k-points, 6 steps) to 3.1 min (92 atoms, 6 k-points, 27 steps) on 16 vCPUs (AMD EPYC), summing to 8.8 min.", "r²SCAN+rVV10 single point, 18 runs: from 9 s (46 atoms, 24 k-points) to 7.1 min (138 atoms, 48 k-points, cell with vacuum) on 16 vCPUs (AMD EPYC), summing to 23 min.", "r²SCAN+rVV10 single point with band energies, 5 runs: from 6 s (46 atoms, 12 k-points, bands at 1 k-point) to 91 s (138 atoms, 6 k-points, bands at 14 k-points, cell with vacuum) on 16 vCPUs (AMD EPYC), summing to 4.3 min.", "HSE06 single point with band energies (46 atoms, 12 k-points, bands at 2 k-points): 22 s on 16 vCPUs (AMD EPYC).", "HSE06 single point, 3 runs (92 atoms, cell with vacuum): from 50 s (2 k-points) to 1.9 min (4 k-points) on 16 vCPUs (AMD EPYC), summing to 3.6 min.", "Together these used 24 vCPU-hours.", "These runs were for 5 cuts of its faces together."]}}